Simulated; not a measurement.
{"formula": "SrRuO4Cl", "space_group": "P-1", "property": "relaxed structure and formation energy", "method": {"name": "r²SCAN", "program": "dft", "known_error": "On oxides and halides in our tests, it missed measured formation enthalpies by 0.07 eV per atom and volumes by 1% on average. Its competing phases and elements may have used any of our builds. Put on one zero, their energies agreed within 0.13 meV per atom in nine of ten, but about one magnetic run in fifty ended in another state."}, "notes": ["A learned potential took the relaxation's first steps, and DFT finished it. No distortion of lower symmetry was looked for, except any that an order of spins or orbitals brings, so the crystal may be unstable against one.", "The hull is built from a list of measured and predicted phases of these elements, in the same method. Most of those were relaxed by a learned potential and then loosely by DFT, which in a few left the potential's cell as it was.", "In our tests the cohesive energies of 22 transition metals missed by 0.4 eV per atom on average, and a compound carries its elements' errors in proportion.", "A label such as O1 counts that element's sites, in the structure's order.", "The formation energy is relative to fcc Sr (ferromagnetic in r²SCAN, unlike the real metal; the moments lower that metal by about 8 meV per Sr atom), hcp Ru, Cl₂ molecules and O₂ molecules.", "Our list of phases has no other structure of this formula, so none was compared.", "The calculation leaves out spin–orbit coupling, which is strong on Ru, and can change or remove the moments, and with them the order and any gap.", "r²SCAN can choose the wrong magnetic order, or give one to a crystal that really has none."], "caution": "Some of these results are doubtful; see the notes after them.", "structure": {"cell": {"a": 5.487, "b": 7.207, "c": 7.255, "alpha": 77.62, "beta": 72.03, "gamma": 82.16}, "sites": [["Sr", "2i", 0.2273, 0.381, 0.2222], ["Ru", "2i", 0.4096, 0.796, 0.3322], ["Cl", "2i", 0.1892, 0.7184, 0.9048], ["O", "2i", 0.1608, 0.6471, 0.461], ["O", "2i", 0.2793, 0.0135, 0.2471], ["O", "2i", 0.3864, 0.217, 0.5281], ["O", "2i", 0.4353, 0.3224, 0.8611]], "relaxed_in": "r²SCAN", "before_relaxation": {"source": "a calculated one from the Alexandria database", "space_group": "C2/m", "cell": {"a": 10.674, "b": 7.899, "c": 7.328, "beta": 105.14}, "sites": [["Sr", "4i", 0.209, 0, 0.1231], ["Ru", "4i", 0.3657, 0, 0.7371], ["Cl", "4i", 0.0246, 0, 0.7623], ["O", "4i", 0.2968, 0, 0.4945], ["O", "4i", 0.4654, 0, 0.2144], ["O", "8j", 0.1842, 0.3237, 0.152]]}}, "values": {"formation_energy_eV_per_atom": -1.603, "energy_above_hull_meV_per_atom": 84, "cohesive_energy_eV_per_atom": 4.57, "band_gap_eV": 0.27, "gap_is_direct": false, "least_direct_gap_eV": 0.31, "density_g_per_cm3": 3.6, "volume_Å3_per_atom": 18.99, "magnetic_order": "ferromagnetic", "kind_of_order_is_decided_in_this_method": false, "net_moment_μB_per_formula_unit": 1.0, "dimensions_of_bonding": 3, "is_polar": false, "nearest_neighbours_Å": {"Ru–O": 1.7, "Sr–O": 2.6, "Sr–Cl": 2.93}, "neighbours": {"Sr": "6 O at 2.60 to 2.86 Å and 3 Cl (1 at 2.93, 1 at 3.00 and 1 at 3.07 Å)", "Ru": "4 O at 1.70 to 1.75 Å [RuO₄ tetrahedron, angles 100 to 119°]", "Cl": "3 Sr (1 at 2.93, 1 at 3.00 and 1 at 3.07 Å)", "O1 and O4": "1 Ru at 1.73 to 1.75 Å and 2 Sr at 2.60 to 2.86 Å", "O2 and O3": "1 Ru at 1.70 to 1.71 Å and 1 Sr at 2.60 to 2.62 Å"}, "shortest_distances_of_other_pairs_Å": {"Sr–Ru": 3.59, "Sr–Sr": 3.92}, "lowest_mixture_of_other_formulas": [{"formula": "SrRu2O6", "space_group": "P-31m", "share_of_atoms": 0.643, "formation_energy_eV_per_atom": -1.666, "structure_is_from": "the Materials Project"}, {"formula": "SrCl2", "space_group": "Fm-3m", "share_of_atoms": 0.214, "formation_energy_eV_per_atom": -2.853, "structure_is_from": "the Materials Project"}, {"formula": "O2", "space_group": "C2/m", "share_of_atoms": 0.143, "formation_energy_eV_per_atom": -0.028, "structure_is_from": "the Materials Project"}], "energy_above_that_mixture_meV_per_atom": 84}, "notes_on_the_results": {"notes": ["The lowest orders that were compared lie within 1 meV per magnetic atom of each other, so in this method the crystal would order only below about 10 K, if at all, unless other pairs of spins couple more strongly.", "The crystal's relaxation began in space group C2/m with 14 atoms in the primitive cell, and didn't keep that symmetry.", "Through its 3 Cl and 6 O, Sr shares a face with 1 Sr, edges with 2 Sr and 1 Ru, and corners with 2 Sr and 4 Ru. Through its 4 O, Ru shares an edge with 1 Sr, and corners with 4 Sr.", "The magnetic order is undecided, since the lowest states are too close to rank with confidence.", "The gap depends on the order: in r²SCAN and on the same k-points, another state, with opposed spins and no net moment, has a gap that is 0.09 eV wider.", "The band gap is indirect, from a point near k = (0.34, 0.5, 0.09) to a point near k = (0.02, 0.38, −0.24). Both edges of the gap belong to the majority spin. The least direct gap within one spin lies at the zone-boundary point k = (0, 0.5, 0). Here k is in the reciprocal axes of the conventional cell.", "Without a U, the gap in r²SCAN of a compound with moments on an open d shell can be several times too narrow."]}, "run_times": {"relaxation_and_ground_state": ["The learned potential PET-MAD, first guess at the structure, which DFT may not use (14 atoms): 18 s on 4 vCPUs (AMD EPYC).", "r²SCAN single point, 2 runs (14 atoms): 9 s (100 k-points, light settings) and 15 s (30 k-points, spin-polarised) on 4 vCPUs (Intel Xeon).", "r²SCAN single point, 34 runs (spin-polarised): from 10 s (14 atoms, 100 k-points, light settings) to 85 s (56 atoms, 30 k-points, light settings) on 16 vCPUs (Intel Xeon), summing to 15 min.", "r²SCAN relaxation, 5 runs (spin-polarised): from 23 s (14 atoms, 75 k-points, 9 steps) to 2.2 min (28 atoms, 80 k-points, 13 steps) on 16 vCPUs (Intel Xeon), summing to 4.3 min.", "r²SCAN single point with band energies, 2 runs (14 atoms, 160 k-points, spin-polarised): 34 s (bands at 38 k-points) and 46 s (bands at 283 k-points) on 16 vCPUs (Intel Xeon).", "Together these used 5.7 vCPU-hours."]}}